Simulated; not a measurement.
{"formula": "Zr2RuIr3Si4", "space_group": "P-4m2", "property": "relaxed structure and formation energy", "method": {"name": "r²SCAN", "program": "dft", "known_error": "On alloys and other crystals with few anions or none in our tests, it missed measured formation enthalpies by 0.05 eV per atom and volumes by 1.5% on average. Its competing phases and elements may have used any of our builds. Put on one zero, their energies agreed within 0.13 meV per atom in nine of ten, but about one magnetic run in fifty ended in another state."}, "notes": ["A learned potential took the relaxation's first steps, and DFT finished it. No distortion of lower symmetry was looked for, except any that an order of spins or orbitals brings, so the crystal may be unstable against one.", "The values with spin–orbit coupling rest on a further run, with no atom moved. All the others leave it out.", "The hull is built from a list of measured and predicted phases of these elements, in the same method. Most of those were relaxed by a learned potential and then loosely by DFT, which in a few left the potential's cell as it was.", "In our tests the cohesive energies of 22 transition metals missed by 0.4 eV per atom on average, and a compound carries its elements' errors in proportion.", "The states at the Fermi level are averaged over about 0.1 eV.", "A label such as Ir1 counts that element's sites, in the structure's order.", "Our list of phases has no other structure of this formula, so none was compared."], "structure": {"cell": {"a": 4.07, "c": 9.49}, "sites": [["Zr", "2g", 0, 0.5, 0.2523], ["Ru", "1a", 0, 0, 0], ["Ir", "1b", 0.5, 0.5, 0], ["Ir", "2g", 0, 0.5, 0.6288], ["Si", "1c", 0.5, 0.5, 0.5], ["Si", "1d", 0, 0, 0.5], ["Si", "2g", 0, 0.5, 0.8715]], "relaxed_in": "r²SCAN", "before_relaxation": {"source": "a calculated one from the Alexandria database", "space_group": "P-4m2", "cell": {"a": 4.092, "c": 9.554}, "sites": [["Zr", "2g", 0, 0.5, 0.25], ["Ru", "1a", 0, 0, 0], ["Ir", "1b", 0.5, 0.5, 0], ["Ir", "2g", 0, 0.5, 0.6284], ["Si", "1c", 0.5, 0.5, 0.5], ["Si", "1d", 0, 0, 0.5], ["Si", "2g", 0, 0.5, 0.8706]]}}, "values": {"formation_energy_eV_per_atom": -0.96, "energy_above_hull_meV_per_atom": 40, "cohesive_energy_eV_per_atom": 6.73, "band_gap_eV": 0.0, "states_at_fermi_level_per_eV_per_atom": 0.4, "unenhanced_sommerfeld_coefficient_mJ_per_K2_per_mol_of_atoms": 0.95, "density_g_per_cm3": 10.27, "volume_Å3_per_atom": 15.72, "magnetic_order": "none", "formation_energy_with_spin_orbit_eV_per_atom": -0.951, "band_gap_with_spin_orbit_eV": 0.0, "states_at_fermi_level_with_spin_orbit_per_eV_per_atom": 0.42, "dimensions_of_bonding": 3, "is_polar": false, "nearest_neighbours_Å": {"Ir–Si": 2.3, "Ru–Si": 2.37, "Zr–Ir": 3.09}, "neighbours": {"Zr": "6 Ir (4 at 3.09 and 2 at 3.14 Å), 8 Si at 3.11 Å and 2 Ru at 3.14 Å", "Ru": "4 Si at 2.37 Å, 4 Ir at 2.88 Å and 4 Zr at 3.14 Å [distorted cuboctahedron]", "Ir1": "4 Si at 2.37 Å, 4 Ru at 2.88 Å and 4 Zr at 3.14 Å [distorted cuboctahedron]", "Ir2": "5 Si (1 at 2.30 and 4 at 2.37 Å) and 4 Zr at 3.09 Å", "Si1 and Si2": "4 Ir at 2.37 Å, 4 Si at 2.88 Å and 4 Zr at 3.11 Å", "Si3": "3 Ir (1 at 2.30 and 2 at 2.37 Å), 2 Ru at 2.37 Å and 4 Zr at 3.11 Å"}, "shortest_distances_of_other_pairs_Å": {"Ir–Ir": 3.78}, "lowest_mixture_of_other_formulas": [{"formula": "ZrIrSi", "space_group": "Pnma", "share_of_atoms": 0.429, "formation_energy_eV_per_atom": -1.2, "structure_is_from": "the Materials Project"}, {"formula": "Zr4Ir7Si6", "space_group": "Im-3m", "share_of_atoms": 0.243, "formation_energy_eV_per_atom": -1.078, "structure_is_from": "Alexandria"}, {"formula": "RuSi", "space_group": "P2_13", "share_of_atoms": 0.2, "formation_energy_eV_per_atom": -0.66, "structure_is_from": "the Materials Project"}, {"formula": "Ir4Si5", "space_group": "P2_1/m", "share_of_atoms": 0.129, "formation_energy_eV_per_atom": -0.716, "structure_is_from": "the Materials Project"}], "energy_above_that_mixture_meV_per_atom": 40}, "notes_on_the_results": {"notes": ["The formation energy is relative to ω-Zr (lower in r²SCAN than its usual form), hcp Ru, fcc Ir and diamond Si.", "No lower state came from starting with parallel or opposed spins."]}, "run_times": {"relaxation_and_ground_state": ["The learned potential PET-MAD, first guess at the structure, which DFT may not use (10 atoms): 10 s on 4 vCPUs (AMD EPYC).", "r²SCAN single point, 10 runs: from 14 s (10 atoms, 196 k-points, light settings) to 65 s (20 atoms, 98 k-points, spin-polarised, light settings) on 4 vCPUs (Intel Xeon), summing to 5.2 min.", "r²SCAN single point, 2 runs (20 atoms, 108 k-points, spin-polarised, light settings): 20 to 25 s each on 16 vCPUs (Intel Xeon).", "r²SCAN relaxation (10 atoms, 256 k-points, 6 steps): 21 s on 16 vCPUs (Intel Xeon).", "r²SCAN single point with band energies (10 atoms, 294 k-points, bands at 148 k-points): 14 s on 16 vCPUs (Intel Xeon).", "r²SCAN single point with density of states (10 atoms, 147 k-points, 1,176-point k-mesh for the density of states): 19 s on 4 vCPUs (Intel Xeon).", "r²SCAN+SOC single point with density of states (10 atoms, 147 k-points, 1,176-point k-mesh for the density of states): 27 s on 16 vCPUs (Intel Xeon).", "Together these used 51 vCPU-minutes."]}}